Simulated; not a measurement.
{"formula": "BaZnP2O7", "space_group": "P-1", "property": "the electronic and static permittivities, Born charges and optical vibrations at Γ", "method": {"name": "the dielectric response, starting from the crystal as relaxed in revPBE", "program": "our DFT code", "run_in": "revPBE", "as_run": ["Our DFT code calculated the response to a field and the vibrations at Γ by perturbation theory in revPBE, for the relaxed crystal."], "by_quantity": ["birefringence: revPBE, of the electrons alone, at long wavelengths; in size", "refractive index: revPBE, of the electrons alone, at long wavelengths"], "in_general": "Perturbation theory gives the electronic permittivity and, except in most magnets, the Born charges. Where it can't take the ground state's functional, another stands in. Harmonic vibrations give the ions' part. Against measurements, r²SCAN's electronic permittivity was typically 5% off (HSE06's 2%), at worst 31% high or 66% low, and the top frequency 3%. Across 120 crystals, r²SCAN's static permittivity was typically 4% off below 20, and 21% above. Our DFT code gives the electrons' response and force constants. A repeat uses VASP. Our own scripts take slopes where runs give only forces or Berry phases, impose symmetry and sum rules, find the modes, and apply Gonze and Lee's formulas."}, "notes": ["Our DFT code calculated the response to a field and the vibrations at Γ by perturbation theory in revPBE, for the relaxed crystal."], "structure": {"cell": {"a": 5.505, "b": 7.916, "c": 7.742, "alpha": 102.64, "beta": 96.23, "gamma": 93.43}, "sites": [["Ba", "2i", 0.2023, 0.2907, 0.436], ["Zn", "2i", 0.2262, 0.1045, 0.8779], ["P", "2i", 0.2912, 0.7645, 0.2744], ["P", "2i", 0.3012, 0.7036, 0.8874], ["O", "2i", 0.0647, 0.8725, 0.2912], ["O", "2i", 0.1374, 0.8573, 0.8817], ["O", "2i", 0.2114, 0.5497, 0.7358], ["O", "2i", 0.2609, 0.6429, 0.0718], ["O", "2i", 0.3022, 0.6435, 0.4031], ["O", "2i", 0.4217, 0.2366, 0.1021], ["O", "2i", 0.4668, 0.1173, 0.6995]], "relaxed_in": "revPBE", "starting_structure": "a measured one from the Crystallography Open Database"}, "values": {"electronic_permittivity": 2.8, "static_permittivity": 11.2, "refractive_index": 1.674, "birefringence": 0.073, "lowest_optical_vibration_at_Γ_in_cm⁻¹": 40, "highest_vibration_at_Γ_without_the_longitudinal_shift_in_cm⁻¹": 1154, "highest_vibration_at_Γ_with_the_longitudinal_shift_in_cm⁻¹": 1179}, "notes_on_the_results": {"notes": ["Electronic permittivity ε∞, with the ions held: principal values of 2.69, 2.79 and 2.93, with a mean of 2.80. Well below the gap and above the vibrations, the mean gives a refractive index of 1.674, and the birefringence is 0.073.", "Born charges in e, as means over directions, with their range over an element's sites: Ba +2.81, Zn +2.18, P +3.32 to +3.33, O −1.71 to −1.61.", "Static permittivity, with the ions free and the cell held: principal values of 8.58, 11.8 and 13.1, with a mean of 11.2. Of the 8.35 that the ions add to the mean, 1.57 comes from the vibration at 51 cm⁻¹ (kinetic energy 47% O, 35% Ba and 12% Zn), 1.42 from that at 63 cm⁻¹ (55% Ba, 20% O and 18% Zn) and 1.41 from that at 83 cm⁻¹ (54% O, 32% Ba and 11% P). The polar vibrations' mean frequency, weighted by what each adds and taken over inverse squares, is 79 cm⁻¹.", "Optical vibrations at Γ, without the longitudinal shift, run from 40 to 1154 cm⁻¹, and number 63. The lowest one's kinetic energy is 63% O, 17% Zn, 10% Ba and 10% P, and the highest one's 56% O and 44% P. With the field that a long polar wave brings, the highest frequency in any direction is 1179 cm⁻¹."]}, "run_times": {"this_calculation": ["Our DFT code, revPBE DFPT Γ-point phonons, permittivity and Born charges with their ground state (22 atoms, 36 k-points, further k-points of its own for the field's response): 54 s on 16 vCPUs (AMD EPYC)."]}}